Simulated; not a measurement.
{"formula": "Ti2ZnIn", "space_group": "P4/mmm", "property": "plasma frequency and Fermi velocity", "method": {"name": "r²SCAN", "program": "The DFT code and BoltzTraP2 26.3.1", "known_error": "In our tests on 28 metals, its plasma frequencies missed the measured ones by 13% in the median and were mostly too high, most of all in the magnets Fe and FeSn, at 1.7 and 2.6 times the measured."}, "notes": ["BoltzTraP2 interpolated the bands from 360 irreducible k-points. The sums over the Fermi surface are at 300 K, without spin–orbit coupling. The plasma frequency is Drude's, unscreened. All electrons are taken to have one mean free path λ, which isn't calculated. Correlations that make electrons heavier are left out.", "These are the figures of the magnetic order that is given, and can change much with that order.", "The remaining notes are on the crystal's structure and ground state.", "r²SCAN can give a metal moments that are too large, or that the real one lacks, and can choose the wrong order."], "values": {"plasma_frequency_eV": 3.46, "rms_fermi_velocity_1e5_m_per_s": 5.52, "resistivity_times_mean_free_path_1e-16_ohm_m2": 23.8, "lowest_plasma_frequency_eV": 2.01, "highest_plasma_frequency_eV": 4.0, "resistivity_times_mean_free_path_along_best_axis_1e-16_ohm_m2": 18.6, "resistivity_times_mean_free_path_along_worst_axis_1e-16_ohm_m2": 55.1}, "structure": {"cell": {"a": 4.032, "c": 4.271}, "sites": [["Ti", "2e", 0, 0.5, 0.5], ["Zn", "1a", 0, 0, 0], ["In", "1c", 0.5, 0.5, 0]], "relaxed_in": "r²SCAN", "starting_structure": "a calculated one from the Alexandria database"}, "ground_state": {"method": "r²SCAN", "program": "dft", "energy_above_hull_meV_per_atom": 0, "magnetic_order": "antiferromagnetic"}, "notes_on_the_results": {"notes": ["The plasma frequency is 4.00 eV in the ab plane and 2.01 along c, with a root mean square of 3.46. On their own k-mesh, these sums have 0.26 states per eV and atom at the Fermi level.", "The resistivity times λ is 18.6 × 10⁻¹⁶ Ω m² in the ab plane and 55.1 along c, with a harmonic mean of 23.8."]}, "run_times": {"this_property": ["r²SCAN single point with band energies, 5 runs (8 atoms, 576 k-points, spin-polarised): from 12 s (bands at 65 k-points) to 22 s (bands at 320 k-points) on 16 vCPUs (AMD EPYC), summing to 85 s.", "BoltzTraP2, band interpolation and Boltzmann transport, 3 runs (8 atoms, 12 bands): from 8 s (65 irreducible k-points) to 11 s (360 irreducible k-points) on 4 vCPUs (AMD EPYC), summing to 28 s.", "Together these used 25 vCPU-minutes."]}}